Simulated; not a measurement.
{"film": "amorphous In–Ga oxide (In:Ga = 1:2)", "defect": "one added H", "method": "Plane-wave PAW DFT in VASP 6.6.1, with the potentials In_d, Ga_d_GW, Zn, O and H, at 450 eV, in a periodic amorphous cell of about 72 metal atoms, made self-consistent at the one k-point (¼, ¼, ¼). Each run begins with a rough one in PBEsol, which in a charged cell gives a BRMIX warning, as it starts from neutral atoms. Every run is a single point at a structure that r²SCAN relaxed in our DFT code, in a cell that a learned potential had quenched. A defect's structure is a minimum from a search about one site. It needn't be the lowest there, nor its charge the stable one. The cell has one defect for about 100 O, and a uniform background cancels any charge. Its O are matched to the perfect film's by the least movement, which also names any vacant site, and a distance from the defect is from the nearest of that site and its H. r²SCAN and LAK are meta-GGAs, and HSE06 is a screened hybrid. A quadrupole coupling, as NMR sees it, is C_Q = eQV_zz/h, where V_zz is the largest principal value in size of the electric field gradient at the nucleus, with the atoms at rest and no spin. η is that tensor's asymmetry, from 0 to 1, and near 1 the sign of C_Q means little. Q is 2.85783 for ²H, −25.58 for ¹⁷O, 772 for ¹¹⁵In, 107 for ⁷¹Ga and 122 for ⁶⁷Zn, in mb (Pyykkö, Mol. Phys. 116, 1328, 2018), the last good to 8%. The cores are frozen, so their polarisation is left out. The atoms described are any H, any hydroxyl's O, the nearest metal to any H on metal and, where electrons are trapped, the nearby metal or pair of metals whose spheres gain most s electrons in r²SCAN. Beside an H, those must also match the metals that hold the electrons in our DFT code. If that leaves no O or no metal, the most changed one is added, which is that within 4 Å whose 1s level the defect moves most, up or down. In, Ga and Zn count as bonded to O within 2.65, 2.35 and 2.5 Å, and to H within 2.45, 2.2 and 2.25, and H to O within 1.3.", "film's_making": "The film is modelled by 8 cubic, periodic and stoichiometric cells of 180 atoms, with no surface and no hydrogen of their own. A learned potential cooled each from a melt, at 10 K/ps from 1,900 to 700 K, at no pressure. r²SCAN relaxed the cells to zero pressure, though a cube keeps a shear stress of about 1 GPa, and aged them: it put a vacancy (neutral, and +2) or a proton at each O, or a hydride beside each metal atom, relaxed, undid that and relaxed again, and kept any form that was over 0.04 eV lower with no O–O or metal–metal bond. A wider search can still find lower ones. A sputtered or ALD film isn't made so, and its structure may differ.", "known_errors": "Against PySCF's r²SCAN with all electrons in 11 small molecules, the gradients at In, Ga and Zn were on average 10 to 12% too small with the usual potentials, and 2 to 4% with semicore ones, which free the next s and p shells. With either they were about 4% too small at O, and 3% too large at H. In four cells of amorphous InGaZnO₄, semicore potentials raised In's by 10%, Ga's by 9% and Zn's by 4%. No value here is corrected for that. In five defects' cells with the usual potentials, a cutoff of 600 eV or four k-points moved an element's in r²SCAN by under 1% on average. No larger cell was tried, and no second code has repeated a film.", "lab_check": "Against seven measured couplings of Zn, Ga and O in crystalline oxides and hydroxides, r²SCAN's median miss was 20%, which misses our bar of 15%, LAK's 20% and HSE06's 18%. r²SCAN's were 20 to 26% too small at three Ga, 43% at the one Zn, and up to 17% too large at three O. With semicore potentials, which we tried afterwards, its median miss was 18%. We found none at In or H, or in a film.", "series": "Quadrupole couplings: added H atoms in amorphous In–Ga oxide (In:Ga = 1:2)", "cell": {"name": "cell 3, site 99", "atoms_with_no_defect": "In24 Ga48 O108", "side_Å": 12.97, "film's_density_g/cm³": 5.82}, "charge": "+1", "hydrogen_is": "a hydroxyl", "atoms_within_4_Å_of_the_defect_or_described_below,_by_their_numbers_in_this_cell,_xyz_in_Å": "H 180: 0.00 0.00 0.00; O 75: 0.04 0.96 -0.14; O 133: -0.52 -1.83 -1.41; Ga 61: 1.27 1.50 -1.57; O 142: 0.60 -1.82 1.77; O 176: -0.90 0.48 2.44; Ga 32: 0.90 -0.16 2.53; Ga 62: -1.01 -0.39 -2.47; In 3: -1.47 1.96 1.16; O 139: 0.61 0.40 -2.92; O 156: 2.77 1.06 -0.56; O 99: -2.13 1.04 -2.02; O 79: 2.47 -1.92 -0.49; Ga 27: 1.17 -2.59 -1.74; O 174: -3.36 0.76 0.52; O 96: 1.63 1.62 2.71; O 153: 0.35 3.14 -1.80; O 151: -2.62 -2.06 1.52; Ga 70: 2.45 -2.37 1.40; O 170: 2.79 -0.80 2.29; Ga 30: -1.52 2.84 -1.86; In 19: -2.33 -2.92 -0.37; Ga 36: 3.67 -0.51 -0.82; Ga 55: -0.80 -2.92 2.33; O 169: -1.95 3.42 -0.22", "nuclei": [{"nucleus": "²H of atom 180", "is": "a hydroxyl's H", "neighbours_(and_how_many_O_each_metal_has)": "nearest O at 0.971 and 2.37 Å; its O has Ga at 1.96 Å (5 O), In at 2.23 Å (6 O)", "C_Q_MHz": {"r²SCAN": 0.281, "LAK": 0.281, "HSE06": 0.282}, "η": {"r²SCAN": 0.06, "LAK": 0.06, "HSE06": 0.06}}, {"nucleus": "¹⁷O of atom 75", "is": "a hydroxyl's O", "neighbours_(and_how_many_O_each_metal_has)": "Ga at 1.96 Å (5 O), In at 2.23 Å (6 O); H at 0.971 Å", "from_the_defect_Å": 0.97, "in_the_perfect_film": "Ga at 1.89 Å (5 O), Ga at 1.91 Å (5 O), In at 2.20 Å (6 O)", "moved_from_there_Å": 0.43, "in_the_perfect_film_in_r²SCAN": {"C_Q_MHz": 4.61, "η": 0.49}, "C_Q_MHz": {"r²SCAN": -6.91, "LAK": -7.15, "HSE06": -6.92}, "η": {"r²SCAN": 0.96, "LAK": 0.86, "HSE06": 1.0}}, {"nucleus": "¹¹⁵In of atom 3", "is": "the most changed metal within 4 Å", "neighbours": "O at 2.04, 2.07, 2.13, 2.23, 2.33 and 2.59 Å; nearest metal Ga at 3.15 Å", "from_the_defect_Å": 2.71, "in_the_perfect_film": "O at 2.05, 2.07, 2.14, 2.20, 2.32 and 2.62 Å; nearest metal Ga at 3.02 Å", "moved_from_there_Å": 0.04, "in_the_perfect_film_in_r²SCAN": {"C_Q_MHz": 400, "η": 0.83}, "C_Q_MHz": {"r²SCAN": 383, "LAK": 379, "HSE06": 403}, "η": {"r²SCAN": 0.94, "LAK": 0.95, "HSE06": 0.95}}], "other_atoms_within_4_Å": {"columns": "the atom (and its neighbours), its distance from the defect in Å, C_Q in MHz in the perfect film in r²SCAN, the same here in r²SCAN, LAK and HSE06, and η here in r²SCAN", "rows": ["O 133 (InGa2) 2.37 6.17 5.60 5.24 5.82 0.75", "Ga 61 (5 O) 2.51 12.9 -11.5 -11.7 -12.0 0.42", "O 142 (Ga3) 2.61 5.64 4.68 4.35 4.87 0.32", "O 176 (In2Ga) 2.64 5.21 5.75 5.32 6.00 0.25", "Ga 32 (5 O) 2.69 -18.0 30.0 30.1 30.9 0.48", "Ga 62 (4 O) 2.70 16.7 13.8 13.7 14.2 0.59", "O 139 (Ga3) 3.01 4.51 4.47 4.15 4.71 0.51", "O 156 (InGa2) 3.02 4.01 3.75 3.49 3.90 0.76", "O 99 (Ga3) 3.12 6.25 6.53 6.19 6.69 0.21", "O 79 (Ga3) 3.16 6.34 6.48 6.07 6.71 0.24", "Ga 27 (4 O) 3.33 -11.0 11.1 11.2 11.5 0.92", "O 174 (InGa2) 3.48 4.97 5.21 4.88 5.43 0.70", "O 96 (Ga3) 3.56 6.59 6.63 6.34 6.77 0.40", "O 153 (InGa2) 3.63 4.70 4.21 3.95 4.38 0.51", "O 151 (In2Ga2) 3.66 4.61 4.59 4.26 4.82 0.47", "Ga 70 (5 O) 3.69 -28.8 -22.9 -23.2 -23.8 0.26", "O 170 (Ga3) 3.70 5.03 5.30 4.97 5.45 0.48", "Ga 30 (4 O) 3.72 -18.3 -19.1 -19.2 -19.7 0.60", "In 19 (6 O) 3.75 -287 -299 -298 -314 0.90", "Ga 36 (4 O) 3.80 10.8 10.3 10.3 10.7 0.75", "Ga 55 (5 O) 3.82 -17.5 -17.8 -18.1 -18.3 0.86", "O 169 (In2Ga) 3.95 5.56 5.50 5.18 5.71 0.30"]}, "run_times": ["r²SCAN ground state, with core levels and field gradients, in VASP, 2 runs (180 to 181 atoms): 544 to 1,068 s each on 16 vCPUs (AMD EPYC, Intel Xeon).", "LAK ground state, with core levels and field gradients, in VASP (181 atoms): 731 s on 16 vCPUs (Intel Xeon).", "HSE06 ground state, with core levels and field gradients, in VASP (181 atoms): 4,027 s on 16 vCPUs (AMD EPYC)."]}